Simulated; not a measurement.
{"formula": "Sr6Si2O", "space_group": "P2_1/c", "property": "surface energy and band edges", "of": {"face": "(0 1 0)", "termination": "Sr, with Sr at 0.14 Å and Si at 1.05 Å beneath it as cut"}, "method": {"name": "r²SCAN on a slab, with HSE06 for the band edges that are marked so", "program": "dft", "known_error": "In our tests on ten faces, ionisation energies were on average 0.4 eV off in HSE06 and 0.8 in r²SCAN, and up to 1.1 and 1.7 too low (MgO), and seven faces' affinities 0.3 and 0.4 eV off on average, and up to 0.9 and 1.2; the surface energy is untested."}, "notes": ["The band edges are the crystal's own, and leave out the face's states in the gap.", "The cut breaks 8.1 Sr–Si (3.21 to 3.44 Å) and 2.7 Sr–O (2.67 Å) bonds per nm², for the two new faces together.", "The slab is bare and stoichiometric. A learned potential (PET-OMat) chose its cut and starting positions, from which r²SCAN relaxed it, with its middle held. A reconstruction may have been missed."], "caution": "The crystal's structure or ground state is in some doubt; see the notes after the results.", "structure": {"cell": {"a": 7.205, "b": 7.627, "c": 12.574, "beta": 124.84}, "sites": [["Sr", "4e", 0.1511, 0.0254, 0.2421], ["Sr", "4e", 0.2358, 0.7052, 0.0486], ["Sr", "4e", 0.3409, 0.1868, 0.0482], ["Si", "4e", 0.2692, 0.0672, 0.7503], ["O", "2a", 0, 0, 0]], "relaxed_in": "r²SCAN", "starting_structure": "a calculated one from the Alexandria database", "slab": {"atoms": 54, "thickness_A": 22.9, "surface_cell": {"a": 7.2, "b": 10.32, "gamma": 90.1}}}, "values": {"surface_energy_J_per_m2": 0.46, "ionisation_energy_eV": 2.03, "electron_affinity_eV": 1.63, "ionisation_energy_hse06_eV": 2.06, "electron_affinity_hse06_eV": 1.49, "gap_at_face_eV": 0.08, "empty_surface_states_below_conduction_bottom_eV": 0.32, "tensile_surface_stress_averaged_over_directions_N_per_m": 0.8, "outer_atoms_move_out_from_slab_middle_A": {"Sr": -0.16}}, "ground_state": {"method": "r²SCAN", "program": "dft", "energy_above_hull_meV_per_atom": 72, "magnetic_order": "none", "kind_of_order_is_decided_in_this_method": false}, "notes_on_the_results": {"notes": ["The remaining notes are on the crystal's structure and ground state.", "A rougher run with a net moment of 2 μB held in the primitive cell lay 6.3 meV per atom lower, so a state with moments probably lies lower.", "In r²SCAN, a gap as narrow as this crystal's is often half the real one, or less."]}, "run_times": {"this_property": ["The learned potential PET-OMat, first guess at the structure, which DFT may not use (18 atoms): 9 s on 4 vCPUs (Intel Xeon).", "The learned potential PET-OMat, screening and relaxations of candidate slabs, 3 runs (at most 128 atoms): from 60 s (1 face) to 7.5 min (13 faces) on 16 vCPUs, summing to 9.8 min.", "r²SCAN relaxation in a fixed cell, 7 runs (cell with vacuum): from 37 s (36 atoms, 9 k-points, 6 steps) to 2.7 min (108 atoms, 15 k-points, 4 steps) on 16 vCPUs, summing to 10 min.", "r²SCAN single point, 12 runs: from 7 s (18 atoms, 60 k-points) to 12 min (108 atoms, 32 k-points, cell with vacuum) on 16 vCPUs, summing to 19 min.", "r²SCAN single point with band energies, 3 runs (cell with vacuum): from 61 s (54 atoms, 12 k-points, bands at 17 k-points) to 5.6 min (108 atoms, 32 k-points, bands at 17 k-points) on 16 vCPUs (AMD EPYC), summing to 7.7 min.", "r²SCAN single point with band energies, 2 runs (18 atoms, 36 k-points, bands at 1 k-point): 21 to 23 s each on 4 vCPUs (Intel Xeon).", "HSE06 single point with band energies (18 atoms, 36 k-points, bands at 4 k-points): 55 s on 32 vCPUs (Intel Xeon).", "HSE06 single point, 3 runs (6 k-points, cell with vacuum): from 2.5 min (36 atoms) to 5.9 min (72 atoms) on 16 vCPUs, summing to 12 min.", "Together these used 16 vCPU-hours.", "These runs were for 3 cuts of its faces together."]}}